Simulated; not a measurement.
{"formula": "WMoSe4", "space_group": "P-6m2", "property": "point defect", "of": {"defect": "Mo vacancy"}, "method": {"name": "HSE06 supercell at one k-point, with the atoms held where r²SCAN+rVV10 left them after a search in PBEsol, and corrected for its size", "program": "VASP 6.6.1, with our DFT code for the band gap and the permittivities, and pydefect 0.10.1 for the correction", "known_error": "This sort of defect wasn't checked systematically, but donors' levels deeper than 0.1 eV were 0.3 eV from measured ones on average, and anion vacancies' 0.5 eV."}, "notes": ["Charges from +2 to −4 were calculated, in a supercell of 54 atoms whose images lie 9.9 Å apart. There, at one mean-value k-point, away from Γ, VASP relaxed 44 defect structures with PBEsol, and then, with r²SCAN+rVV10, the best at each charge that the defect held. A relaxation stops, often at its first step in the second functional, once it is predicted to gain under 4 meV more in the first or 8 meV in the second, and that gain is counted. One that runs out of steps may have up to 50 meV left. The size correction (after Kumagai and Oba) uses a static permittivity of 6.6 to 15.5 by axis.", "At a charge of −2 or above, the vacancy's holes can bond the anions around it in many ways. So further starting structures brought those anions together, or moved one towards the empty site. The most promising new structures, if any, were also relaxed in r²SCAN+rVV10, and count where it finds them clearly lower. A still lower one isn't ruled out.", "Each charge's spin was chosen at a k-point that splits degenerate levels, and in PBEsol unless another came close there, so a higher one may be the true one."], "caution": "Some of these results are doubtful; see the notes after them.", "values": {"host_band_gap_eV": 1.42, "stable_charges": [1, 0, -1, -2], "transition_levels": [{"charges": "+1/0", "above_valence_band_eV": 0.05, "below_conduction_band_eV": 1.37}, {"charges": "0/-1", "above_valence_band_eV": 0.4, "below_conduction_band_eV": 1.02}, {"charges": "-1/-2", "above_valence_band_eV": 1.06, "below_conduction_band_eV": 0.35}]}, "structure": {"cell": {"a": 3.302, "c": 13.122}, "sites": [["W", "1a", 0, 0, 0], ["Mo", "1d", "1/3", "2/3", 0.5], ["Se", "2g", 0, 0, 0.3736], ["Se", "2h", "1/3", "2/3", 0.1269]], "relaxed_in": "r²SCAN+rVV10", "starting_structure": "a calculated one from the Alexandria database"}, "ground_state": {"method": "r²SCAN+rVV10", "program": "our DFT code", "energy_above_hull_meV_per_atom": 1, "magnetic_order": "none"}, "notes_on_the_results": {"notes": ["VASP then ran HSE06 on seven of the defect's structures and on the perfect cell, with the atoms held. Those are the states that were stable in r²SCAN or might become so, and the hybrid hasn't tested any other charge. The valence-band top is the perfect cell's highest level, moved by r²SCAN's step from its k-point to the true top, and the gap of 1.4 eV is HSE06's by our DFT code. These values leave out spin–orbit coupling, which narrows the ground state's gap by 0.06 eV.", "A hybrid can put a charge's structures and spins in another order than r²SCAN+rVV10 does, and tends to favour bonds between anions. So any other one that r²SCAN+rVV10 had relaxed was to be repeated too, if by r²SCAN+rVV10's differences of energy it would come within 0.2 eV of being stable in HSE06, or within 0.8 eV where it has more such bonds than r²SCAN+rVV10's choice. That added eight runs, at a charge of +2, +1, 0, −1 and −2, but none of them changes the stable states.", "As the Fermi level rises through the gap, the defect's charge goes from +1 to 0, then −1, then −2. (+1/0) lies 0.05 eV above the valence-band top and 1.37 eV below the conduction-band bottom. (0/−1) lies 0.40 eV above the valence-band top and 1.02 eV below the conduction-band bottom. (−1/−2) lies 1.06 eV above the valence-band top and 0.35 eV below the conduction-band bottom.", "Counting from the valence-band top, the study from r²SCAN+rVV10's energies, in the same gap, has (+1/0) at 0.04 eV; (0/−1) at 0.41 eV; (−1/−2) at 1.00 eV.", "At a charge of −2, with four unpaired electrons and 83% of the atoms' spin on six Mo and two Se, its 6 nearest Se (at first 2.53 Å away) move about 0.05 Å inwards. At a charge of −1, with three unpaired electrons and 74% of the atoms' spin on four Mo and two Se, its 6 nearest Se (at first 2.53 Å away) move by up to 0.2 Å inwards. At a charge of 0, with two unpaired electrons and 59% of the atoms' spin on four Mo, its 6 nearest Se (at first 2.53 Å away) move by up to 0.1 Å outwards and 0.3 Å inwards. At a charge of +1, with three unpaired electrons and 69% of the atoms' spin on two Mo and five Se, its 6 nearest Se (at first 2.53 Å away) move by up to 0.1 Å outwards and 0.2 Å inwards.", "These further numbers aren't settled. Another state at a charge of +2 isn't counted, since a carrier is held only weakly or loosely, and a distortion that wasn't calculated might trap it. If it is counted, then by HSE06's own states, at +2, +1, 0, −1, −2, −3 and −4, the uncounted state at a charge of +2 misses being stable by 0.20 eV. The energy of so spread a hole depends on the cell. At its one k-point, the perfect crystal's highest filled level lies 0.24 eV below the valence-band top, and the hole gains up to 0.12 eV by exchange with itself.", "The level (+1/0) lies so near the valence-band top that the charge +1 may not be stable.", "The remaining notes are on the crystal's structure and ground state.", "At its size, the gap in r²SCAN+rVV10 is typically 20 to 40% too narrow, by our tests, and can be under half the real one."]}, "run_times": {"this_property": ["Our DFT code, r²SCAN single point, 2 runs (6 atoms): 7 s (98 k-points) and 10 s (363 k-points) on 4 vCPUs (AMD EPYC).", "Our DFT code, r²SCAN single point with band energies, 3 runs (6 atoms): from 7 s (98 k-points, bands at 70 k-points) to 16 s (98 k-points, bands at 18 k-points) on 4 vCPUs, summing to 30 s.", "Our DFT code, HSE06 single point with band energies (6 atoms, 128 k-points, bands at 2 k-points): 35 s on 16 vCPUs (AMD EPYC).", "Our DFT code, r²SCAN DFPT Γ-point phonons, permittivity and Born charges with their ground state (6 atoms, 300 k-points, further k-points of its own for the field's response): 34 s on 16 vCPUs (AMD EPYC).", "pydefect, finite-size charge corrections, 60 runs: 2 to 4 s each on 4 vCPUs, summing to 2.9 min.", "Its runs, timed or not, include those on the perfect crystal, and the semilocal search for the defect's structures."]}}